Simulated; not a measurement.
{"formula": "CsWO2F3", "space_group": "Imma", "property": "spin–orbit splittings at the band edges", "method": {"name": "r²SCAN with spin–orbit coupling", "program": "dft", "known_error": "In our tests on 11 semiconductors with no atom heavier than tellurium, r²SCAN's split-off energies were typically 5% under the measured ones (in Carrier and Wei, arXiv:cond-mat/0403409), while its gaps are usually too narrow, and its spin splittings have had only one test against measurement (Sakano et al., arXiv:1205.3005)."}, "notes": ["The bands, and so the gap, were made self-consistent with spin–orbit coupling, with no atom moved.", "The crystal has an inversion, which with time reversal keeps every level twofold, so no band's spins are split.", "Coordinates of k are in the reciprocal axes of the conventional cell.", "The remaining notes are on the crystal's structure and ground state.", "In a wide-gap oxide of Ti, V, Nb, Ta, Mo or W, the gap in r²SCAN is typically 0 to 15% below the measured edge of absorption, by our tests.", "With spin–orbit coupling a gap in r²SCAN is usually too narrow, so it needn't be nearer the real one than the gap without."], "values": {"r²SCAN_gap_without_the_coupling_eV": 4.58, "r²SCAN_gap_with_the_coupling_eV": 4.43, "valence_top_at": "zone-boundary point k = (0, 0, 1)", "conduction_bottom_at": "near k = (0, 0.5, 0.42)", "valence_spin_splitting_meV": 0, "valence_spin_splitting_coefficient_α_eV_Å": 0, "conduction_spin_splitting_meV": 0, "conduction_spin_splitting_coefficient_α_eV_Å": 0}, "structure": {"cell": {"a": 5.642, "b": 6.387, "c": 14.409}, "sites": [["Cs", "4e", 0, 0.25, 0.6235], ["W", "4e", 0, 0.25, 0.1365], ["O", "8i", 0.2364, 0.25, 0.0615], ["F", "4c", 0.25, 0.25, 0.25], ["F", "8h", 0, 0.0389, 0.8314]], "relaxed_in": "r²SCAN", "starting_structure": "a calculated one from the Open Quantum Materials Database"}, "ground_state": {"method": "r²SCAN", "program": "dft", "energy_above_hull_meV_per_atom": 4, "magnetic_order": "none"}, "notes_on_the_results": {"notes": ["Without the coupling, the conduction edge at the zone-boundary point k = (0, 0.5, 0.5) has three levels within 294 meV. With it, the second pair of levels there lies 297 meV higher than the first, and the third 365 meV higher. The closest fit to one threefold level has a split-off energy of 167 meV. That doesn't count as a value, since without the coupling another level lies only 16 meV beyond them, and may be among those pairs.", "Without the coupling, the valence edge isn't a threefold level that lies clear of the other bands, so it gets no split-off energy."]}, "run_times": {"this_property": ["r²SCAN+SOC single point with band energies (14 atoms, 32 k-points, with a search for the band edges over many further k-points): 7 s on 16 vCPUs (AMD EPYC)."]}}